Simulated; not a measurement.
{"formula": "Ba2TeSe2", "space_group": "I4/mmm", "property": "a calculation that gave no result", "of": {"calculation": "band gap's change with temperature"}, "method": {"name": "the non-adiabatic theory of Allen, Heine and Cardona, with r²SCAN's electrons and harmonic phonons from displaced atoms in a supercell", "program": "VASP 6.6.1, and our DFT code for the ground state and the response to a field"}, "notes": ["The remaining notes are on the crystal's structure and ground state.", "The gap in r²SCAN+rVV10 is typically 20 to 30% too narrow, by our tests."], "structure": {"cell": {"a": 4.527, "c": 16.624}, "sites": [["Ba", "4e", 0, 0, 0.3676], ["Te", "2a", 0, 0, 0], ["Se", "4e", 0, 0, 0.1709]], "relaxed_in": "r²SCAN+rVV10", "starting_structure": "a calculated one from the Alexandria database"}, "ground_state": {"method": "r²SCAN+rVV10", "program": "our DFT code", "energy_above_hull_meV_per_atom": 30, "magnetic_order": "none"}, "notes_on_the_results": {"notes": ["In r²SCAN it has an imaginary phonon, of 1i meV, away from Γ, so there are no harmonic vibrations to average over. So soft a mode depends on the functional and the meshes, and needn't mean that the crystal distorts. That phonon's wave vector is (0, 0, 1), in the reciprocal axes of the cell that is given.", "The vibrations are calculated without rVV10, in the cell that was relaxed with it, so this may come from the calculation and not from the crystal."]}, "run_times": {"this_calculation": ["Our DFT code, r²SCAN single point (5 atoms, 100 k-points): 5 s on 4 vCPUs (AMD EPYC).", "Our DFT code, r²SCAN DFPT permittivity and Born charges with their ground state (5 atoms, 100 k-points, 600-point k-mesh for the density and further k-points of its own for the field's response): 64 s on 4 vCPUs (AMD EPYC).", "The learned potential PET-OMAD, relaxation, and quasi-harmonic phonons in supercells (5-atom unit cell): 48 s on 4 vCPUs (AMD EPYC).", "The learned potential PET-MAD, relaxation, and quasi-harmonic phonons in supercells (5-atom unit cell): 85 s on 4 vCPUs (AMD EPYC)."]}}